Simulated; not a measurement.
{"formula": "K3MnCrO8", "space_group": "R3m", "property": "phonon spectrum", "method": {"name": "harmonic phonons by finite displacements in r²SCAN", "program": "The DFT code for the forces and phonopy 4.13 for the interpolation, with our own scripts for the force constants and sums", "known_error": "In our tests of r²SCAN on insulators without moments, the highest optical frequency at Γ, without any longitudinal shift, was typically 1.3% from the measured one (91 crystals) and the entropy at 298 K 1.2% (62), with nine in ten within about 6 and 4%, but one soft polar mode was 30% too low."}, "notes": ["The force constants are from frozen waves at 4 distinct wavevectors, on a superlattice that is at least 11 Å across.", "The LO–TO splitting is from Born charges and ε∞ found by perturbation theory with r²SCAN.", "The optical frequencies at Γ are without the shift of the longitudinal modes.", "The sums over the modes are given whether or not the crystal survives to each temperature, and leave out anharmonicity and thermal expansion.", "An instability between the calculated wavevectors could be missed, as could a weak one to a uniform strain.", "The Debye temperature is that of a Debye spectrum with the same mean frequency, and can lie far from the usual one, which rests on the sound waves.", "The dispersion's lines are in the reciprocal axes of the conventional cell, and run from Γ up to the wave that doubles the primitive cell. A point with * is interpolated, which is least sure for the lowest branches, and can make a real mode imaginary. At ζ = 0 the longitudinal modes have their shift for that direction.", "Wavevectors q are in the reciprocal axes of the conventional cell."], "values": {"has_imaginary_modes": false, "highest_frequency_cm-1": 1029, "optical_frequencies_at_gamma_cm-1": [48, 48, 63, 80, 80, 105, 108, 111, 111, 115, 115, 131, 131, 151, 151, 151, 157, 170, 361, 361, 379, 379, 400, 400, 415, 423, 424, 424, 904, 904, 911, 929, 936, 970, 970, 1009], "highest_longitudinal_frequency_at_gamma_cm-1": 1027, "frequencies_at_zone_boundary_cm-1": {"q = (0, 1/2, 1)": [40, 61, 64, 69, 71, 87, 94, 97, 102, 105, 108, 124, 126, 127, 135, 137, 143, 151, 155, 156, 183, 356, 368, 376, 380, 393, 402, 408, 420, 421, 425, 905, 909, 923, 932, 953, 970, 996, 1011], "q = (0, 0, 3/2)": [42, 42, 53, 53, 55, 55, 65, 94, 100, 104, 112, 112, 118, 118, 129, 129, 144, 152, 152, 163, 188, 361, 361, 378, 378, 401, 401, 415, 423, 423, 427, 904, 904, 910, 934, 959, 970, 970, 1029], "q = (1/2, 0, 1/2)": [43, 53, 60, 72, 75, 79, 89, 93, 105, 107, 108, 119, 127, 129, 133, 137, 149, 152, 156, 158, 185, 357, 364, 376, 382, 392, 406, 409, 420, 421, 425, 905, 909, 920, 932, 946, 970, 1002, 1006]}, "dispersion_cm-1": {"(ζ, 0, 0)": {"ζ = 0": [0, 0, 0, 48, 55, 63, 79, 79, 105, 108, 111, 111, 115, 125, 131, 141, 151, 151, 157, 170, 184, 361, 361, 379, 379, 400, 401, 415, 423, 424, 424, 904, 911, 927, 929, 936, 970, 1001, 1009], "ζ = 3/4*": [44, 46, 50, 64, 71, 76, 89, 90, 101, 106, 110, 112, 117, 121, 134, 135, 147, 152, 154, 164, 182, 359, 363, 377, 380, 396, 404, 411, 422, 423, 424, 905, 908, 921, 933, 944, 970, 988, 1019], "ζ = 3/2": [40, 61, 64, 69, 71, 87, 94, 97, 102, 105, 108, 124, 126, 127, 135, 137, 143, 151, 155, 156, 183, 356, 368, 376, 380, 393, 402, 408, 420, 421, 425, 905, 909, 923, 932, 953, 970, 996, 1011]}, "(ζ, ζ, 0)": {"ζ = 0": [0, 0, 0, 48, 55, 63, 79, 79, 105, 108, 111, 111, 115, 125, 131, 141, 151, 151, 157, 170, 184, 361, 361, 379, 379, 400, 401, 415, 423, 424, 424, 904, 911, 927, 929, 936, 970, 1001, 1009], "ζ = 1/3*": [48, 60, 61, 75, 82, 87, 92, 96, 102, 107, 113, 117, 123, 126, 129, 139, 147, 151, 153, 166, 181, 361, 363, 378, 379, 396, 401, 406, 420, 422, 423, 908, 908, 921, 932, 948, 976, 996, 1006], "ζ = 1/2": [40, 61, 64, 69, 71, 87, 94, 97, 102, 105, 108, 124, 126, 127, 135, 137, 143, 151, 155, 156, 183, 356, 368, 376, 380, 393, 402, 408, 420, 421, 425, 905, 909, 923, 932, 953, 970, 996, 1011]}, "(0, 0, ζ)": {"ζ = 0": [0, 0, 0, 48, 48, 63, 79, 79, 105, 108, 111, 111, 115, 115, 131, 131, 151, 151, 152, 166, 199, 361, 361, 379, 379, 400, 400, 417, 424, 424, 424, 904, 904, 911, 934, 958, 970, 970, 1027], "ζ = 3/4*": [26, 26, 47, 47, 52, 64, 73, 73, 105, 111, 111, 111, 117, 117, 131, 131, 147, 152, 152, 165, 193, 361, 361, 379, 379, 400, 400, 415, 423, 423, 426, 904, 904, 911, 934, 958, 970, 970, 1028], "ζ = 3/2": [42, 42, 53, 53, 55, 55, 65, 94, 100, 104, 112, 112, 118, 118, 129, 129, 144, 152, 152, 163, 188, 361, 361, 378, 378, 401, 401, 415, 423, 423, 427, 904, 904, 910, 934, 959, 970, 970, 1029]}}, "density_of_states": {"bin_width_cm-1": 100, "percent_of_modes": [21, 33, 0, 13, 13, 0, 0, 0, 0, 18, 3]}, "mean_frequency_cm-1": 355, "mean_frequency_by_element_cm-1": {"K": 120, "Mn": 443, "Cr": 442, "O": 421}, "debye_temperature_of_the_mean_frequency_K": 681, "widest_gap_cm-1": 477, "branch_groups": [{"branches": 20, "range_cm-1": [0, 171], "kinetic_energy_percent": {"O": 45, "K": 42}}, {"branches": 1, "range_cm-1": [179, 199], "kinetic_energy_percent": {"K": 57, "O": 33}}, {"branches": 2, "range_cm-1": [356, 368], "kinetic_energy_percent": {"O": 99}}, {"branches": 2, "range_cm-1": [376, 382], "kinetic_energy_percent": {"O": 100}}, {"branches": 6, "range_cm-1": [392, 427], "kinetic_energy_percent": {"O": 79, "Mn": 11, "Cr": 10}}, {"branches": 5, "range_cm-1": [904, 959], "kinetic_energy_percent": {"O": 80, "Cr": 19}}, {"branches": 3, "range_cm-1": [970, 1029], "kinetic_energy_percent": {"O": 69, "Mn": 30}}], "zero_point_energy_meV_per_atom": 66.0, "vibrational_free_energy_meV_per_atom": {"50 K": 65, "100 K": 62, "200 K": 46, "298 K": 23, "600 K": -86, "1000 K": -284}, "vibrational_entropy_J_per_K_mol_atoms": {"50 K": 3.6, "100 K": 9.9, "200 K": 19.6, "298 K": 26.7, "600 K": 41.3, "1000 K": 53.3}, "isochoric_heat_capacity_J_per_K_mol_atoms": {"50 K": 6.5, "100 K": 11.5, "200 K": 16.3, "298 K": 19.0, "600 K": 22.7, "1000 K": 24.0}, "isochoric_specific_heat_at_298_K_J_per_g_K": 0.7, "mean_on_site_force_constant_N_per_m": {"K": 38, "Mn": 1137, "Cr": 1003, "O": 270}, "rms_displacement_along_one_axis_at_298_K_Å": {"K": 0.155, "Mn": 0.122, "Cr": 0.111, "O": 0.169}, "rms_displacement_along_one_axis_at_0_K_Å": {"K": 0.065, "Mn": 0.047, "Cr": 0.045, "O": 0.076}, "rms_displacement_by_axis_at_298_K_Å": {"K": {"c": 0.125, "perpendicular to c": 0.167}, "Mn": {"c": 0.108, "perpendicular to c": 0.129}, "Cr": {"c": 0.107, "perpendicular to c": 0.112}, "O": {"c": 0.159, "perpendicular to c": 0.174}}}, "structure": {"cell": {"a": 5.755, "c": 21.16}, "sites": [["K", "3a", 0, 0, 0], ["K", "3a", 0, 0, 0.1935], ["K", "3a", 0, 0, 0.4054], ["Mn", "3a", 0, 0, 0.6066], ["Cr", "3a", 0, 0, 0.7921], ["O", "3a", 0, 0, 0.5316], ["O", "3a", 0, 0, 0.8696], ["O", "9b", 0.1547, 0.8453, 0.7653], ["O", "9b", 0.1821, 0.8179, 0.2984]], "relaxed_in": "r²SCAN", "starting_structure": "a calculated one from the Materials Project"}, "ground_state": {"method": "r²SCAN", "program": "dft", "energy_above_hull_meV_per_atom": 8, "magnetic_order": "none"}, "notes_on_the_results": {"notes": ["The zone's boundary is listed only where a wave doubles the cell. The softest mode there has 54% of its kinetic energy on K and 40% on O, and moves the atoms mostly perpendicular to c. K moves furthest.", "The remaining notes are on the crystal's structure and ground state.", "At its size, the gap in r²SCAN is typically 20 to 40% too narrow, by our tests, and can be under half the real one."]}, "run_times": {"this_property": ["r²SCAN single point (13 atoms, 128 k-points): 17 s on 4 vCPUs (AMD EPYC).", "r²SCAN single point, 81 runs: from 8 s (13 atoms, 128 k-points) to 28 s (26 atoms, 64 k-points) on 16 vCPUs, summing to 22 min.", "r²SCAN DFPT permittivity and Born charges with their ground state (13 atoms, 128 k-points, further k-points of its own for the field's response): 23 s on 16 vCPUs (AMD EPYC).", "phonopy, phonon spectrum and thermal properties from given force constants (13 atoms): 8 s on 4 vCPUs (Intel Xeon).", "phonopy, phonon density of states from given force constants (13 atoms): 4 s on 4 vCPUs (Intel Xeon).", "phonopy, phonon dispersion from given force constants (13 atoms): 2 s on 4 vCPUs (Intel Xeon).", "Together these used 6.0 vCPU-hours."]}}